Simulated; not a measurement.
{"formula": "CaCu2F11", "space_group": "I4/mcm", "property": "magnetocrystalline anisotropy and orbital moments", "method": {"name": "r²SCAN with spin–orbit coupling, by second variation with a local stand-in for r²SCAN's exchange–correlation kernel in the spins' response", "program": "dft", "known_error": "Our tests hardly cover such a crystal, and so don't give its error."}, "notes": ["These values belong to the calculated collinear order, which may well not be the real one, and another order would have others.", "In the calculated order, spins are opposed in all of the Cu–Cu pairs at 4.47 Å and in none at 4.98 Å. The real crystal's pattern can be another.", "Orbital moments are means over a site's atoms, within atomic spheres, in second variation, and positive where parallel to the atom's spin.", "The finest k-mesh has 360 points, with 205 empty bands and a smearing of 0.05 eV.", "The anisotropy is for 0 K, and includes the dipolar energy. We haven't tested the orbital moments against measurements.", "An element's sites are numbered as they come in the structure.", "The remaining notes are on the crystal's structure and ground state.", "DFT overbinds the F₃⁻ ion. In our test of the free ion, F⁻ and F₂ bind by 1.03 eV in CCSD(T), but by 1.76 in r²SCAN and 1.24 in HSE06. So a crystal that holds it can seem more stable than it is, by about that difference for each ion. In our tests on three salts of Br₃⁻ and I₃⁻, which are measured from the solid halogens, r²SCAN and HSE06 differed by under 0.1 eV, against 0.6 to 0.7 for those of F₃⁻.", "r²SCAN can choose the wrong magnetic order, or give one to a crystal that really has none."], "caution": "Some of these results are doubtful; see the notes after them.", "structure": {"cell": {"a": 8.766, "c": 9.86}, "sites": [["Ca", "4a", 0, 0, 0.25], ["Cu", "8h", 0.2009, 0.7009, 0], ["F", "4d", 0, 0.5, 0], ["F", "8h", 0.3546, 0.8546, 0], ["F", "32m", 0.0939, 0.2072, 0.3744]], "relaxed_in": "r²SCAN", "starting_structure": "a calculated one from the Alexandria database"}, "values": {"anisotropy_constant_MJ_per_m3": -0.066, "anisotropy_energy_meV_per_magnetic_atom": -0.039, "easy_plane_at_right_angles_to": "c", "direction_is_clear_of_the_known_error": false, "orbital_moments_μB": {"spins along c": {"Cu": 0.032, "F1": 0.002}, "spins along a": {"Cu": 0.018, "F1": 0.002}}}, "ground_state": {"method": "r²SCAN", "program": "dft", "energy_above_hull_meV_per_atom": 132, "magnetic_order": "antiferromagnetic"}, "notes_on_the_results": {"notes": ["These values may be far off, even in sign, since it is an insulator whose Cu has 4 of one spin's d orbitals, and 3 of the other's, over 80% full.", "Spin–orbit coupling is added to the collinear state by second variation. In r²SCAN the spin moments within atomic spheres are Cu ±0.32, F1 ±0.31, F2 ±0.24 μB. The magnetic atoms are taken to be those of Cu. Without spin–orbit coupling, and on a rough k-mesh, the gap is about 1.0 eV.", "The spins come out lying in the plane at right angles to c. Along c they cost 0.0388 meV per magnetic atom more, so K = −0.066 MJ/m³. K is less than semilocal functionals usually miss by in an insulator, so which direction is easier isn't settled.", "In meV per magnetic atom, the energy along a less that along c is made of −0.0394 from spin–orbit coupling in second variation and +0.0006 from the dipolar fields of every atom's moment, an anion's too (without a sample's shape). Half the change in each element's spin–orbit energy is Ca +0.0000, Cu −0.0419, F +0.0013. That splits what two elements cause together equally between them, and would add up to the first part if second order were exact.", "The remaining notes are on the crystal's structure and ground state.", "Without a U, the gap in r²SCAN of a compound with moments on an open d shell can be several times too narrow."]}, "run_times": {"this_property": ["r²SCAN single point with force-theorem magnetic anisotropy, 2 runs (28 atoms, 45 k-points, spin-polarised): 49 s and 2.3 min (360-point k-mesh for the non-self-consistent bands) on 16 vCPUs (AMD EPYC).", "pymatgen, Ewald sums of magnetic dipoles: 1 s on 4 vCPUs (AMD EPYC).", "Together these used 50 vCPU-minutes."]}}